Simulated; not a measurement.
{"formula": "LaPd2Cu", "space_group": "R-3m", "property": "Bader charges", "method": {"name": "r²SCAN, with Bader's analysis of the density", "program": "our DFT code", "known_error": "In our tests on over 100 crystals, our DFT code's and VASP's mean charges of an element differed by 0.01 e in the median, and by about 0.3 e at most, in perchlorates, where our DFT code's match a calculation with all the electrons."}, "notes": ["A Bader charge is not an oxidation state: in a salt it's usually smaller, and in an alloy it also counts how the atoms share the space.", "Our own script averages the atoms' charges, and gives any maximum of the density on a bond between two like atoms of a non-metal or metalloid to those atoms.", "Electrons between the atoms, as in an electride, count as an atom's unless the density has a maximum there."], "values": {"mean_charges_e": {"La": 1.58, "Pd": -0.75, "Cu": -0.07}, "mean_basin_volumes_Å3": {"La": 21.8, "Pd": 21.2, "Cu": 15.4}}, "structure": {"cell": {"a": 4.356, "c": 14.517}, "sites": [["La", "3a", 0, 0, 0], ["Pd", "6c", 0, 0, 0.2087], ["Cu", "3b", 0, 0, 0.5]], "relaxed_in": "r²SCAN", "starting_structure": "a calculated one from the Alexandria database"}, "ground_state": {"method": "r²SCAN", "program": "our DFT code", "energy_above_hull_meV_per_atom": 75, "magnetic_order": "none"}, "notes_on_the_results": {"notes": ["The remaining notes are on the crystal's structure and ground state.", "Another structure of this formula, one from Alexandria in space group Pnma, lies 53 meV per atom below the crystal."]}, "run_times": {"this_property": ["Our DFT code, r²SCAN single point with Bader charges (4 atoms, 2,700 k-points): 33 s on 4 vCPUs (Intel Xeon)."]}}